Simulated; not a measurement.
{"formula": "Ce6Pd6P17", "space_group": "I-43m", "property": "electric field gradients and quadrupole couplings", "method": {"name": "r²SCAN", "program": "dft", "known_error": "In our tests on 74 crystals, none a known magnet or with a U, 83 quadrupole couplings lay typically 10% from the measured ones, but small ones can be far off, and in four salts with nearly degenerate d orbitals Fe's Mössbauer splittings were mostly 1.6 to 3 times too large."}, "notes": ["Spin–orbit coupling is left out, which can move the gradients at and beside Ce. In our tests it moved some heavy elements' by next to nothing, and Bi's in Bi₂Se₃ by over half.", "The gradients are those of the magnetic state, whose order, uneven filling of the orbitals or slight distortion can give a site a gradient or an asymmetry that the structure's symmetry forbids.", "The remaining notes are on the crystal's structure and ground state.", "r²SCAN leaves the 4f electron of trivalent Ce at the Fermi level, which can make an insulator a metal. A partly filled 4f shell has several states in r²SCAN, and a calculation can end in one that is up to 0.1 eV per atom above the lowest.", "r²SCAN can give a metal moments that are too large, or that the real one lacks, and can choose the wrong order."], "caution": "Some of these results are doubtful; see the notes after them.", "values": {"sites": null}, "structure": {"cell": {"a": 10.404}, "sites": [["Ce", "12e", 0.2846, 0, 0], ["Pd", "12d", 0.25, 0.5, 0], ["P", "2a", 0, 0, 0], ["P", "8c", 0.2178, 0.2178, 0.2178], ["P", "24g", 0.2104, 0.2104, 0.4293]], "relaxed_in": "r²SCAN", "starting_structure": "a measured one from the Crystallography Open Database"}, "ground_state": {"method": "r²SCAN", "program": "dft", "energy_above_hull_meV_per_atom": 36, "magnetic_order": "ferromagnetic", "kind_of_order_is_decided_in_this_method": false}, "notes_on_the_results": {"notes": ["The gradients are for atoms at rest. Vzz is the tensor's principal value of largest size, in 10²¹ V/m², and η its asymmetry. A site's number counts its element's sites in the structure's order. None is given as a value, since a gradient at P didn't settle.", "The gradient at P1 didn't settle, since its Vzz of about −0.21 changes by 0.24 on a coarser mesh of k-points.", "At P2, Vzz = −4.75 along ⟨111⟩ and η = 0.01.", "At P3, Vzz = +7.63 along ⟨100⟩ (towards a neighbouring P) and η = 0.38 to 0.41.", "By Löwdin's projections, P2's p orbital along the axis of Vzz holds 1.27 electrons, and the two across it 1.05 each on average; P3's p orbital along the axis of Vzz holds 0.98 electrons, and the two across it 1.34 each on average. These counts move charge from anions to cations, so they compare only between sites with like neighbours, and to about 0.03 electron. In our tests such counts followed large changes of a gradient, but not always those of about 10%.", "Vzz at other sites: Ce +6.02 (with η = 0.90, so of unsure sign), Pd +5.25 to +5.43. Vzz at Ce is unsure, since the f shell may be partly filled, and this calculation can't be relied on for which of its orbitals are filled. Vzz at Pd is unsure, since it's what is left of large parts that cancel, on which our codes have disagreed.", "The structure's symmetry would allow no gradient at P1, but the calculated crystal lies slightly off that symmetry, by too little to be shown.", "At another element's site that isn't called unsure, a coarser mesh of k-points may change the gradient by up to a quarter, or by 0.04 × 10²¹ V/m² where it is small.", "The remaining notes are on the crystal's structure and ground state.", "The magnetic order is undecided, since the lowest states are too close to rank with confidence."]}, "run_times": {"this_property": ["r²SCAN single point with electric field gradients, 2 runs (58 atoms, spin-polarised): 24 min (48 k-points) and 55 min (96 k-points) on 16 vCPUs (AMD EPYC).", "r²SCAN single point with electric field gradients, with its SCF unconverged (58 atoms, 48 k-points, spin-polarised): 41 min on 16 vCPUs (AMD EPYC).", "r²SCAN single point (58 atoms, 96 k-points, spin-polarised): 60 min on 16 vCPUs (AMD EPYC).", "Together these used 48 vCPU-hours."]}}